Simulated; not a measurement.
{"formula": "InGa3Al", "space_group": "C2/m", "property": "plasma frequency and Fermi velocity", "method": {"name": "r²SCAN", "program": "The DFT code and BoltzTraP2 26.3.1", "known_error": "In our tests on 28 metals, its plasma frequencies missed the measured ones by 13% in the median and were mostly too high, most of all in the magnets Fe and FeSn, at 1.7 and 2.6 times the measured."}, "notes": ["BoltzTraP2 interpolated the bands from 13472 irreducible k-points. The sums over the Fermi surface are at 300 K, without spin–orbit coupling. The plasma frequency is Drude's, unscreened. All electrons are taken to have one mean free path λ, which isn't calculated. Correlations that make electrons heavier are left out."], "caution": "The crystal's structure or ground state is in some doubt; see the notes after the results.", "structure": {"cell": {"a": 11.336, "b": 5.872, "c": 6.338, "beta": 107.78}, "sites": [["In", "4i", 0.141, 0, 0.0475], ["Ga", "4i", 0.5734, 0, 0.7901], ["Ga", "8j", 0.1235, 0.2195, 0.5068], ["Al", "4i", 0.3293, 0, -0.213]], "relaxed_in": "r²SCAN", "starting_structure": "a calculated one from the Alexandria database"}, "values": {"plasma_frequency_eV": 6.57, "rms_fermi_velocity_1e5_m_per_s": 10.2, "resistivity_times_mean_free_path_1e-16_ohm_m2": 12.3, "lowest_plasma_frequency_eV": 6.04, "highest_plasma_frequency_eV": 7.39, "resistivity_times_mean_free_path_along_best_axis_1e-16_ohm_m2": 10.3, "resistivity_times_mean_free_path_along_worst_axis_1e-16_ohm_m2": 14.2}, "ground_state": {"method": "r²SCAN", "program": "dft", "energy_above_hull_meV_per_atom": 90, "magnetic_order": "none"}, "notes_on_the_results": {"notes": ["The plasma frequency is 7.39 eV at 5° from the normal to the bc plane, 6.20 at 5° from c and 6.04 along b, with a root mean square of 6.57. On their own k-mesh, these sums have 0.32 states per eV and atom at the Fermi level.", "The resistivity times λ is 10.3 × 10⁻¹⁶ Ω m² at 5° from the normal to the bc plane, 13.3 at 5° from c and 14.2 along b, with a harmonic mean of 12.3.", "The remaining notes are on the crystal's structure and ground state.", "The crystal's relaxation moved far from the starting structure."]}, "run_times": {"this_property": ["r²SCAN single point with band energies, 18 runs (10 atoms, 240 k-points): from 10 s (bands at 320 k-points) to 89 s (bands at 2,245 k-points) on 16 vCPUs, summing to 12 min.", "BoltzTraP2, band interpolation and Boltzmann transport, 4 runs (10 atoms): from 15 s (6 bands, 112 irreducible k-points) to 38 s (7 bands, 2,158 irreducible k-points) on 4 vCPUs (Intel Xeon), summing to 89 s.", "BoltzTraP2, band interpolation and Boltzmann transport, 2 runs (10 atoms, 7 bands): 2.2 min (6,422 irreducible k-points) and 11 min (13,472 irreducible k-points) on 32 vCPUs.", "Together these used 10 vCPU-hours."]}}